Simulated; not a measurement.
{"formula": "ScZrRhPd", "space_group": "F-43m", "property": "orbital make-up of the electronic states", "method": {"name": "r²SCAN, with Löwdin's projections of the states", "program": "our DFT code", "known_error": "In our tests on 61 crystals, our DFT code and VASP agreed within 0.05 eV on a centre and 1 point on a share nine times in ten, but another choice of orbitals often changes a share by 10 to 60% of itself, and typically moves a centre by 0.1 eV, or by 0.3 for an early metal's d and 0.7 for a metal's p."}, "notes": ["Our DFT code projects the states on free atoms' orbitals, made orthogonal by Löwdin's method, and our own script averages over energy, so counts and shares are approximate.", "A shell's centre is the mean energy of the middle 80% of its filled states, over all its element's atoms, and its marks are the means around their 10% and 90% points. Its count includes its share of the bonds, so a formally empty shell has one too.", "Energies are from the Fermi level, and states are counted down to −12 eV, or −17 for Sc 3d and Zr 4d. A shell may have gaps between its marks, so its centre is a mean and needn't be a level. Weight in a distant band can pull a mark far out, and the centre too.", "Densities of states are of both spins, and are converged to about 5%, except beside narrow peaks and in dips. Those at the Fermi level are averaged over about 0.1 eV, so beside a steep edge they take in its tail.", "The rest of the states lies in shells that aren't named, such as most elements' outer s, or in no orbital, as between the atoms. Most metals' empty p shells aren't projected on, so their neighbours' counts and shares take in part of that weight.", "The d shell of Sc is wide enough to take in part of the neighbours' states, so its weight in the filled states and at the Fermi level can be too high."], "values": {"filled_shells": {"Sc 3d": {"electrons_per_atom": 1.7, "centre_eV": -2.65, "lower_mark_eV": -4.6, "upper_mark_eV": -0.3}, "Zr 4d": {"electrons_per_atom": 2.9, "centre_eV": -2.77, "lower_mark_eV": -4.7, "upper_mark_eV": -0.3}, "Rh 4d": {"electrons_per_atom": 8.4, "centre_eV": -2.98, "lower_mark_eV": -4.4, "upper_mark_eV": -1.8}, "Pd 4d": {"electrons_per_atom": 9.2, "centre_eV": -3.96, "lower_mark_eV": -4.7, "upper_mark_eV": -2.3}}, "states_at_the_fermi_level_per_eV_per_atom": 0.77, "mean_states_per_eV_per_atom_in_ranges_from_the_fermi_level": {"−1.5 to 0 eV": 0.49, "−0.3 to 0 eV": 0.75, "0 to 0.3 eV": 0.79, "0 to 1.5 eV": 1.16}, "shares_at_the_fermi_level_percent": {"Zr 4d": 35, "Sc 3d": 18, "Rh 4d": 18, "Pd 4d": 10, "the rest": 19}, "states_at_the_fermi_level_per_eV_per_atom_of_its_element": {"Sc 3d": 0.57, "Zr 4d": 1.09, "Rh 4d": 0.56, "Pd 4d": 0.3}}, "structure": {"cell": {"a": 6.569}, "sites": [["Sc", "4a", 0, 0, 0], ["Zr", "4b", 0.5, 0.5, 0.5], ["Rh", "4c", 0.25, 0.25, 0.25], ["Pd", "4d", 0.75, 0.75, 0.75]], "relaxed_in": "r²SCAN", "starting_structure": "a calculated one from the Alexandria database"}, "ground_state": {"method": "r²SCAN", "program": "our DFT code", "energy_above_hull_meV_per_atom": 58, "magnetic_order": "none"}, "notes_on_the_results": {"notes": ["Within 1.5 eV of the Fermi level the density of states, per eV and atom and averaged over about 0.1 eV, is highest (1.79) at +1.30 eV. Within 1.5 eV of the Fermi level it is lowest (0.36) at −1.05 eV."]}, "run_times": {"this_property": ["Our DFT code, r²SCAN single point with density of states (4 atoms, 9×9×9 k-mesh, 17×17×17 k-mesh for the density of states): 17 s on 4 vCPUs (AMD EPYC)."]}}